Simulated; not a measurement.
{"formula": "Mg2Pd4InSb", "space_group": "R-3m", "property": "orbital make-up of the electronic states", "method": {"name": "r²SCAN, with Löwdin's projections of the states", "program": "our DFT code", "known_error": "In our tests on 61 crystals, our DFT code and VASP agreed within 0.05 eV on a centre and 1 point on a share nine times in ten, but another choice of orbitals often changes a share by 10 to 60% of itself, and typically moves a centre by 0.1 eV, or by 0.3 for an early metal's d and 0.7 for a metal's p."}, "notes": ["Our DFT code projects the states on free atoms' orbitals, made orthogonal by Löwdin's method, and our own script averages over energy, so counts and shares are approximate.", "A shell's centre is the mean energy of the middle 80% of its filled states, over all its element's atoms, and its marks are the means around their 10% and 90% points. Its count includes its share of the bonds, so a formally empty shell has one too.", "Energies are from the Fermi level, and states are counted down to −12 eV, or −17 for In 5s, In 5p, Sb 5s and Sb 5p. A shell may have gaps between its marks, so its centre is a mean and needn't be a level. Weight in a distant band can pull a mark far out, and the centre too.", "Densities of states are of both spins, and are converged to about 5%, except beside narrow peaks and in dips. Those at the Fermi level are averaged over about 0.1 eV, so beside a steep edge they take in its tail.", "The rest of the states lies in shells that aren't named, such as most elements' outer s, or in no orbital, as between the atoms. Most metals' empty p shells aren't projected on, so their neighbours' counts and shares take in part of that weight.", "These states are calculated without spin–orbit coupling, which would split In 5p and Sb 5p."], "values": {"filled_shells": {"Pd 4d": {"electrons_per_atom": 9.5, "centre_eV": -3.34, "lower_mark_eV": -4.9, "upper_mark_eV": -1.9}, "In 5s": {"electrons_per_atom": 1.2, "centre_eV": -6.56, "lower_mark_eV": -8.1, "upper_mark_eV": -1.8}, "In 5p": {"electrons_per_atom": 2.6, "centre_eV": -3.37, "lower_mark_eV": -5.9, "upper_mark_eV": -0.5}, "Sb 5s": {"electrons_per_atom": 1.6, "centre_eV": -10.32, "lower_mark_eV": -11.4, "upper_mark_eV": -3.0}, "Sb 5p": {"electrons_per_atom": 3.8, "centre_eV": -4.25, "lower_mark_eV": -6.3, "upper_mark_eV": -0.7}}, "states_at_the_fermi_level_per_eV_per_atom": 0.33, "mean_states_per_eV_per_atom_in_ranges_from_the_fermi_level": {"−1.5 to 0 eV": 0.42, "−0.3 to 0 eV": 0.32, "0 to 0.3 eV": 0.33, "0 to 1.5 eV": 0.27}, "shares_at_the_fermi_level_percent": {"Pd 4d": 32, "In 5p": 23, "Sb 5p": 15, "Sb 5s": 4, "In 5s": 3, "the rest": 22}, "states_at_the_fermi_level_per_eV_per_atom_of_its_element": {"Pd 4d": 0.21, "In 5s": 0.087, "In 5p": 0.61, "Sb 5s": 0.11, "Sb 5p": 0.4}}, "structure": {"cell": {"a": 4.565, "c": 22.333}, "sites": [["Mg", "6c", 0, 0, 0.2517], ["Pd", "6c", 0, 0, 0.1257], ["Pd", "6c", 0, 0, 0.3751], ["In", "3a", 0, 0, 0], ["Sb", "3b", 0, 0, 0.5]], "relaxed_in": "r²SCAN", "starting_structure": "a calculated one from the Alexandria database"}, "ground_state": {"method": "r²SCAN", "program": "our DFT code", "energy_above_hull_meV_per_atom": 10, "magnetic_order": "none"}, "notes_on_the_results": {"notes": ["Within 1.5 eV of the Fermi level the density of states, per eV and atom and averaged over about 0.1 eV, is highest (0.76) at −1.05 eV. It stays above half of that from −1.23 to −0.58 eV. Within 1.5 eV of the Fermi level it is lowest (0.19) at the lower end of that range."]}, "run_times": {"this_property": ["Our DFT code, r²SCAN single point with density of states (8 atoms, 9×9×9 k-mesh, 17×17×17 k-mesh for the density of states): 23 s on 16 vCPUs (AMD EPYC)."]}}